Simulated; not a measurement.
{"material": "amorphous SiO₂/largely crystalline HfO₂ with an oxide layer of 75% Mg and 25% Y", "family": "dipole layers between amorphous silica and largely crystalline hafnia", "design": {"dopant": "Mg", "codopant": "Y", "share": 25}, "added_cations_1e14_per_cm2": {"Mg": 5.44, "Y": 1.81}, "method": "Learned potentials made this structure. NEP89 quenched the two films, and PET-MAD relaxed them, and then, with every mass set to 25 u, melted the middle of the stack at 5000 K, held it at 3200 K for 4.5 ps, cooled it to 1400 K in 9 ps and then to 100 K, and relaxed it. r²SCAN at 500 eV (PAW, Γ point, dipole correction) then relaxed it for up to 12 steps, towards 0.12 eV/Å. Atoms tagged 0 stayed where the potentials put them, and those tagged 2 moved as one body. The undoped stacks' and crystalline oxides' values were calculated beforehand in the DFT code, with the same PAW files. A threshold shift is the vacuum step of a blank, which is the same stack with a layer of HfO₂, less this stack's.", "check_against_measurements": "This method missed its check: for six elements, differences between mean shifts were 0.32 V off, where 0.25 was allowed and predicting no change gives 0.44. That supports a large change's direction, and not its size. The other quantities are unchecked. Measured with Y alone, in other stacks: −0.14 V for 0.1 nm of its oxide, and −0.22 V for 0.7 nm (Zheng et al., IEEE Transactions on Electron Devices, 2022).", "limits": "There is no silicon channel, gate metal or fixed charge, and the layer was put at the interface by hand. The potentials have no explicit long-range electrostatics. PET-MAD's energies favour large dipoles more than r²SCAN's do, so it probably exaggerates differences between layers. The slab's free faces can set its gap. The melt's height is fixed by an assumed volume for each oxide, which the added thickness mostly repeats.", "note": "This is one small glass. Its step scatters from glass to glass by 0.6 to 1.2 V, depending on the layer, so only the mean of many is a prediction. A state's shares are as the DFT code divides it among the atoms, and another division would give other shares.", "zero_of_the_shifts": "The blank only adds HfO₂ to HfO₂, which should shift nothing, yet its vacuum step lies 0.26 ± 0.05 V from that of the stack with no layer, for an unknown cause. So the zero of these shifts is unsure by about that much, and those from the blank were mostly more negative than the measured ones.", "threshold_shift_of_all_cells_V": {"mean": -0.3, "standard_error": 0.068, "cells": 128, "mean_from_the_stack_with_no_layer": -0.035}, "r2SCAN": {"vacuum_step_hafnia_less_silica_eV": -0.841, "slab_gap_eV": 3.841, "highest_filled_state_shares": {"O": 0.93, "Si": 0.0, "Hf": 0.05, "Mg": 0.01, "Y": 0.0}, "lowest_empty_state_shares": {"O": 0.44, "Si": 0.0, "Hf": 0.56, "Mg": 0.0, "Y": 0.0}, "threshold_shift_V": -0.777, "largest_force_left_eV_per_angstrom": 0.082, "dopants": {"Mg": {"effective_coordination_number": 4.1, "oxygen_bond_angstrom": 1.99, "share_of_its_oxygens_on_Si": 0.45, "share_of_its_oxygens_on_Hf": 0.65}, "Y": {"effective_coordination_number": 5.25, "oxygen_bond_angstrom": 2.243, "share_of_its_oxygens_on_Si": 0.6, "share_of_its_oxygens_on_Hf": 0.4}}, "Si_O_Si_bridges": 39, "oxygens_on_one_Si": 18, "O_O_bonds": 0}, "structure_from_the_learned_potentials": {"cell_angstrom": [10.5, 10.5, 29.0], "elements": "O O O O O O Si Si O Si Si O Si Si O O O Si O O O O O Si O Si O O O O O O Si O O Si Si Si O Si O O O O Si O O O Si O O Si Si Si O Si O O O Si O Si O O O Si O O O Si O O O Hf O Hf O O Hf O O O O O Hf Hf O O O O O O Hf O Hf O O O O Hf O O O O O O Hf Hf Hf Hf O O Hf O O O Hf Hf O O O Hf O O O Hf Hf Hf O Hf O O O Hf Hf O O Hf O O O O O Hf Mg O Mg Y O O O Mg Mg Y O O O Mg O Mg O", "tags": "01001011010111000000111110000110010111011001010100001110001000111111111121122112221212221211211211112221111212112222212221212222212112111211211111111111111111111", "positions_angstrom": [[6.141, 8.973, 7.704], [9.478, 2.894, 13.28], [9.391, 1.949, 9.464], [10.166, 5.298, 6.658], [1.125, 7.704, 10.208], [6.963, 2.756, 8.817], [8.34, 3.202, 9.588], [10.348, 3.109, 14.643], [1.742, 6.793, 5.886], [4.708, 8.808, 10.823], [8.683, 5.002, 7.264], [8.766, 0.418, 11.525], [7.955, 3.117, 12.719], [5.006, 5.161, 15.485], [5.403, 3.307, 6.859], [3.148, 7.397, 8.063], [1.824, 9.548, 8.387], [3.17, 6.574, 6.658], [3.683, 3.306, 8.837], [4.172, 9.455, 9.454], [5.552, 9.706, 11.783], [7.124, 8.488, 14.669], [7.29, 6.996, 12.521], [3.433, 2.628, 10.293], [5.462, 7.461, 10.327], [0.199, 6.823, 6.408], [8.494, 9.266, 6.98], [4.538, 7.1, 5.93], [6.724, 8.22, 5.409], [4.638, 2.155, 11.154], [10.311, 4.646, 15.124], [7.877, 6.436, 7.043], [0.592, 8.653, 8.974], [2.018, 2.408, 10.91], [10.077, 9.801, 9.458], [9.023, 0.425, 9.934], [2.293, 7.09, 11.17], [8.18, 7.75, 13.649], [7.638, 0.006, 9.218], [6.444, 5.669, 12.852], [9.029, 6.727, 14.512], [3.407, 5.007, 6.91], [8.854, 4.558, 8.838], [3.277, 5.957, 10.485], [5.357, 8.448, 6.347], [6.944, 1.977, 13.12], [4.016, 9.436, 6.689], [4.08, 2.156, 15.867], [8.147, 7.855, 6.198], [7.968, 3.675, 6.579], [6.979, 1.038, 6.871], [7.304, 10.127, 7.692], [5.427, 2.553, 16.755], [4.919, 5.961, 10.233], [9.252, 8.68, 12.862], [4.506, 4.257, 7.826], [0.11, 7.644, 7.81], [5.345, 5.358, 8.739], [5.589, 6.08, 14.224], [3.329, 9.028, 8.138], [9.567, 7.525, 5.43], [6.842, 2.643, 7.207], [8.067, 3.454, 11.132], [9.846, 2.164, 15.849], [3.277, 8.376, 11.58], [9.395, 10.312, 12.888], [5.548, 5.221, 11.558], [5.135, 3.575, 18.081], [7.418, 4.513, 13.345], [10.034, 6.162, 15.64], [1.699, 6.74, 12.618], [1.388, 2.737, 14.304], [10.357, 3.621, 23.589], [3.268, 0.262, 15.873], [9.511, 7.862, 19.239], [10.355, 10.312, 22.064], [5.106, 9.193, 21.776], [6.847, 5.695, 19.627], [5.0, 5.797, 18.898], [5.105, 6.471, 21.577], [5.106, 3.942, 21.767], [6.853, 3.622, 23.587], [1.574, 9.234, 18.664], [8.605, 9.197, 21.771], [5.086, 9.518, 18.732], [6.855, 5.06, 22.057], [10.358, 6.428, 23.529], [10.353, 1.178, 23.541], [6.831, 9.945, 19.833], [1.604, 9.192, 21.772], [10.413, 5.289, 19.953], [3.45, 5.06, 19.918], [1.604, 7.719, 23.161], [8.516, 1.25, 18.435], [4.88, 2.143, 19.644], [8.606, 3.946, 21.775], [9.061, 9.836, 16.903], [3.055, 0.431, 13.734], [5.303, 10.224, 15.065], [5.196, 8.186, 15.598], [5.113, 1.22, 21.58], [8.605, 6.474, 21.574], [3.352, 8.868, 23.591], [3.853, 9.113, 16.969], [4.634, 7.675, 19.122], [8.703, 0.208, 14.283], [8.711, 2.558, 19.837], [1.605, 2.472, 23.166], [8.756, 5.897, 18.932], [5.105, 7.721, 23.164], [0.326, 2.553, 19.52], [2.905, 2.56, 19.548], [10.357, 5.058, 22.058], [3.356, 6.425, 23.533], [1.61, 6.469, 21.575], [10.354, 8.869, 23.588], [3.355, 10.306, 22.063], [7.404, 10.335, 15.778], [6.854, 6.428, 23.532], [6.856, 8.87, 23.59], [8.606, 1.226, 21.58], [1.646, 0.887, 19.266], [1.607, 3.939, 21.771], [6.482, 9.084, 17.225], [3.356, 3.619, 23.588], [3.356, 5.058, 22.058], [8.604, 7.724, 23.159], [5.107, 2.474, 23.162], [3.358, 1.177, 23.532], [8.664, 9.77, 18.899], [1.601, 1.219, 21.583], [5.064, 1.087, 17.95], [1.515, 9.677, 15.572], [6.856, 10.312, 22.065], [1.633, 4.214, 19.15], [8.592, 3.964, 18.399], [1.648, 4.055, 17.323], [8.606, 2.474, 23.166], [6.839, 1.732, 16.333], [3.59, 0.065, 19.899], [6.86, 1.179, 23.54], [3.496, 7.865, 14.647], [6.751, 2.704, 20.131], [0.992, 7.702, 19.728], [2.351, 6.187, 14.389], [9.254, 6.22, 17.048], [8.416, 2.69, 16.979], [5.164, 0.898, 12.946], [5.099, 6.273, 16.73], [0.956, 6.955, 15.556], [1.872, 1.072, 17.251], [0.146, 0.406, 16.279], [1.943, 8.118, 16.955], [1.84, 8.97, 13.551], [3.485, 4.833, 15.097], [5.913, 3.89, 15.774], [10.281, 10.409, 19.977], [2.496, 3.319, 15.845], [0.483, 0.104, 12.84], [1.688, 1.643, 12.716], [1.737, 6.597, 18.411]]}, "structure_after_r2SCAN": {"cell_angstrom": [10.5, 10.5, 29.0], "elements": "O O O O O O Si Si O Si Si O Si Si O O O Si O O O O O Si O Si O O O O O O Si O O Si Si Si O Si O O O O Si O O O Si O O Si Si Si O Si O O O Si O Si O O O Si O O O Si O O O Hf O Hf O O Hf O O O O O Hf Hf O O O O O O Hf O Hf O O O O Hf O O O O O O Hf Hf Hf Hf O O Hf O O O Hf Hf O O O Hf O O O Hf Hf Hf O Hf O O O Hf Hf O O Hf O O O O O Hf Mg O Mg Y O O O Mg Mg Y O O O Mg O Mg O", "tags": "01001011010111000000111110000110010111011001010100001110001000111111111121122112221212221211211211112221111212112222212221212222212112111211211111111111111111111", "positions_angstrom": [[6.141, 8.973, 7.704], [9.618, 2.989, 13.165], [9.391, 1.949, 9.464], [10.166, 5.298, 6.658], [1.154, 7.696, 10.185], [6.963, 2.756, 8.817], [8.343, 3.198, 9.578], [10.509, 3.239, 14.508], [1.742, 6.793, 5.886], [4.736, 8.814, 10.812], [8.683, 5.002, 7.264], [8.804, 0.467, 11.508], [8.056, 3.132, 12.705], [5.207, 5.234, 15.351], [5.403, 3.307, 6.859], [3.148, 7.397, 8.063], [1.824, 9.548, 8.387], [3.17, 6.574, 6.658], [3.683, 3.306, 8.837], [4.172, 9.455, 9.454], [5.574, 9.734, 11.752], [7.27, 8.609, 14.411], [7.458, 7.008, 12.324], [3.455, 2.656, 10.289], [5.491, 7.477, 10.294], [0.199, 6.823, 6.408], [8.494, 9.266, 6.98], [4.538, 7.1, 5.93], [6.724, 8.22, 5.409], [4.679, 2.252, 11.156], [10.409, 4.759, 15.017], [7.877, 6.436, 7.043], [0.592, 8.653, 8.974], [2.034, 2.414, 10.858], [10.077, 9.801, 9.458], [9.03, 0.429, 9.92], [2.321, 7.067, 11.139], [8.32, 7.808, 13.442], [7.638, 0.006, 9.218], [6.589, 5.72, 12.743], [9.136, 6.795, 14.338], [3.407, 5.007, 6.91], [8.854, 4.558, 8.838], [3.314, 5.94, 10.462], [5.357, 8.448, 6.347], [7.112, 1.962, 13.201], [4.016, 9.436, 6.689], [4.313, 2.228, 15.528], [8.147, 7.855, 6.198], [7.968, 3.675, 6.579], [6.979, 1.038, 6.871], [7.304, 10.127, 7.692], [5.598, 2.613, 16.514], [4.952, 5.976, 10.222], [9.415, 8.711, 12.665], [4.506, 4.257, 7.826], [0.11, 7.644, 7.81], [5.345, 5.358, 8.739], [5.774, 6.204, 14.112], [3.329, 9.028, 8.138], [9.567, 7.525, 5.43], [6.842, 2.643, 7.207], [8.048, 3.433, 11.111], [10.022, 2.282, 15.704], [3.316, 8.346, 11.549], [9.592, 10.332, 12.768], [5.623, 5.24, 11.519], [5.253, 3.645, 17.828], [7.514, 4.548, 13.28], [10.152, 6.291, 15.482], [1.745, 6.709, 12.581], [1.546, 2.889, 14.148], [10.535, 3.789, 23.349], [3.454, 0.343, 15.737], [9.702, 8.024, 19.048], [10.533, 10.479, 21.824], [5.284, 9.361, 21.536], [7.025, 5.793, 19.477], [5.192, 5.895, 18.712], [5.283, 6.639, 21.337], [5.284, 4.109, 21.527], [7.032, 3.79, 23.347], [1.769, 9.412, 18.455], [8.783, 9.364, 21.531], [5.263, 9.604, 18.52], [7.034, 5.228, 21.817], [10.536, 6.595, 23.289], [10.531, 1.346, 23.301], [6.991, 10.106, 19.603], [1.783, 9.359, 21.532], [10.586, 5.443, 19.727], [3.616, 5.211, 19.691], [1.783, 7.887, 22.921], [8.717, 1.388, 18.219], [5.024, 2.219, 19.379], [8.784, 4.114, 21.535], [9.212, 9.914, 16.737], [3.176, 0.468, 13.634], [5.463, 10.278, 14.907], [5.367, 8.246, 15.406], [5.291, 1.388, 21.34], [8.784, 6.642, 21.334], [3.531, 9.035, 23.351], [4.029, 9.168, 16.79], [4.828, 7.774, 18.914], [9.059, 0.219, 14.226], [8.864, 2.713, 19.6], [1.784, 2.64, 22.926], [8.923, 6.06, 18.763], [5.283, 7.888, 22.924], [0.505, 2.718, 19.262], [3.076, 2.722, 19.321], [10.536, 5.226, 21.818], [3.534, 6.593, 23.293], [1.788, 6.636, 21.335], [10.532, 9.036, 23.348], [3.534, 10.473, 21.823], [7.575, 10.408, 15.583], [7.033, 6.596, 23.292], [7.034, 9.037, 23.35], [8.785, 1.394, 21.34], [1.809, 1.064, 19.028], [1.786, 4.107, 21.531], [6.653, 9.156, 17.015], [3.535, 3.787, 23.348], [3.535, 5.225, 21.818], [8.783, 7.892, 22.919], [5.285, 2.642, 22.922], [3.536, 1.345, 23.292], [8.842, 9.916, 18.708], [1.78, 1.387, 21.343], [5.134, 1.164, 17.64], [1.684, 9.76, 15.465], [7.034, 10.48, 21.825], [1.802, 4.383, 18.921], [8.77, 4.136, 18.182], [1.842, 4.26, 17.091], [8.784, 2.641, 22.926], [7.021, 1.79, 16.164], [3.793, 0.224, 19.656], [7.038, 1.347, 23.3], [3.63, 7.884, 14.533], [6.9, 2.818, 19.84], [1.179, 7.891, 19.521], [2.48, 6.183, 14.32], [9.375, 6.421, 16.878], [8.556, 2.852, 16.762], [5.267, 0.977, 12.895], [5.295, 6.351, 16.583], [1.071, 7.083, 15.374], [2.063, 1.279, 17.005], [0.269, 0.493, 16.05], [2.123, 8.216, 16.775], [1.951, 8.965, 13.486], [3.698, 4.872, 14.965], [6.154, 3.979, 15.604], [10.47, 10.576, 19.749], [2.688, 3.333, 15.72], [0.668, 0.102, 12.621], [1.822, 1.665, 12.656], [1.912, 6.764, 18.221]]}, "run_times": ["melt and quench of 2 cells with the learned potential PET-MAD, 64 runs (161 atoms): 2,203 to 5,291 s each on 4 vCPUs (AMD EPYC, Intel Xeon).", "r²SCAN relaxation, 128 runs (161 atoms): 107 to 1,640 s each on 16 vCPUs (AMD EPYC, Intel Xeon).", "HSE06 single point, 4 runs (161 atoms): 355 to 599 s each on 16 vCPUs (AMD EPYC)."]}